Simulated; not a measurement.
{"formula": "Cu3NbTe4", "space_group": "P-43m", "property": "effective masses", "method": {"name": "r²SCAN+rVV10 without spin–orbit coupling or phonons, as the bare bands' conductivity masses, averaged over each edge's carriers at 300 K", "program": "The DFT code and BoltzTraP2 26.3.1", "known_error": "In our tests against HSE06 with spin–orbit coupling, r²SCAN's mean masses were 8% off for the electrons of 12 semiconductors and 13% off for the holes of nine, which were mostly too light."}, "notes": ["The distance to the next band is the least at one k-point, among the states within 0.1 eV of the edge.", "Spin–orbit coupling on its heavy atoms can change the masses markedly.", "Spin–orbit coupling splits a degenerate valence top, and in our tests on nine cubic crystals made the holes' density-of-states mass 1.8 times lighter.", "The remaining notes are on the crystal's structure and ground state.", "r²SCAN+rVV10 puts Cu's and Ag's filled d levels too high, so such a compound's gap is typically 0.6 to 1.1 eV too narrow, and can close."], "values": {"electron_mass_mₑ": 1.0, "electron_density_of_states_mass_mₑ": 2.3, "effective_density_of_conduction_states_at_300_K_per_cm3": 8.7e+19, "conduction_bottom_at": "X", "distance_to_the_next_conduction_band_eV": 0.4, "hole_mass_mₑ": 0.56, "hole_density_of_states_mass_mₑ": 1.2, "effective_density_of_valence_states_at_300_K_per_cm3": 3.2e+19, "valence_top_at": "R", "distance_to_the_next_valence_band_eV": 0.0}, "structure": {"cell": {"a": 5.905}, "sites": [["Cu", "3c", 0, 0.5, 0.5], ["Nb", "1b", 0.5, 0.5, 0.5], ["Te", "4e", 0.2407, 0.2407, 0.2407]], "relaxed_in": "r²SCAN+rVV10", "starting_structure": "a calculated one from the Materials Project"}, "ground_state": {"method": "r²SCAN+rVV10", "program": "dft", "energy_above_hull_meV_per_atom": 0, "magnetic_order": "none"}, "notes_on_the_results": {"notes": ["Three bands meet at the valence top."]}, "run_times": {"this_property": ["r²SCAN+rVV10 single point with band energies, 2 runs (8 atoms, 54 k-points): 8 s (bands at 19 k-points) and 12 s (bands at 36 k-points) on 4 vCPUs (AMD EPYC).", "r²SCAN+rVV10 single point with band energies, 4 runs (8 atoms, 54 k-points): from 10 s (bands at 106 k-points) to 54 s (bands at 320 k-points) on 16 vCPUs (AMD EPYC), summing to 1.7 min.", "BoltzTraP2, band interpolation and Boltzmann transport (8 atoms, 5 bands, 273 irreducible k-points): 5 s on 4 vCPUs (AMD EPYC).", "Together these used 29 vCPU-minutes."]}}